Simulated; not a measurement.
{"formula": "PbHfO3", "space_group": "Pm-3m", "property": "band gap under pressure", "method": {"name": "r²SCAN, from cells of slightly less and more volume with the shape and atoms relaxed, at 0 K", "program": "dft", "known_error": "In our tests of r²SCAN on nine mostly stiff crystals without moments, the gap's dE/d ln V was on average 1.0 eV from the measured one and its dE/dP 7 meV per GPa, though a soft crystal's error per GPa can be many times that."}, "notes": ["The slopes leave out spin–orbit coupling, which can change them.", "The remaining notes are on the crystal's structure and ground state.", "A real form can lie above another if it is made at high pressure or temperature. DFT can also misrank two forms, as r²SCAN puts rutile above anatase, and hcp Co above bcc.", "The gap in r²SCAN is typically 20 to 30% too narrow, by our tests.", "With spin–orbit coupling a gap in r²SCAN is usually too narrow, so it needn't be nearer the real one than the gap without."], "caution": "Some of these results are doubtful; see the notes after them.", "structure": {"cell": {"a": 4.132}, "sites": [["Pb", "1a", 0, 0, 0], ["Hf", "1b", 0.5, 0.5, 0.5], ["O", "3c", 0, 0.5, 0.5]], "relaxed_in": "r²SCAN", "starting_structure": "a calculated one from the Materials Project"}, "values": {"gap_slope_with_pressure_meV_per_GPa": null, "gap_slope_with_log_volume_eV": null, "least_direct_gap_slope_with_log_volume_eV": -0.56, "hydrostatic_bulk_modulus_GPa": 179}, "measured": ["Measured on PbHfO3 (orthorhombic perovskite, Pbam): bulk modulus 142 GPa."], "ground_state": {"method": "r²SCAN", "program": "dft", "energy_above_hull_meV_per_atom": 61, "band_gap_eV": 2.91, "band_gap_with_spin_orbit_eV": 2.51, "magnetic_order": "none"}, "notes_on_the_results": {"notes": ["With 2% less and more volume (steps of 0.02 in ln V), and the shape and atoms relaxed, the pressure changes by +3.73 and −3.42 GPa, which is a bulk modulus of 179 GPa.", "The r²SCAN gap changes by +10 meV when squeezed and by −42 meV when stretched. Those make no single slope, as the top of the valence bands moves to another k-point when stretched. The squeezed side alone gives a dE/d ln V of −0.50 eV and the stretched side −2.08, and neither counts as a result.", "The least direct gap changes by +10 meV when squeezed and by −12 meV when stretched, so its dE/d ln V is −0.56 eV and its dE/dP is 3.1 meV per GPa.", "A slope of under 1 eV in the volume is within the method's error, so even its sign is unsure.", "The remaining notes are on the crystal's structure and ground state.", "Another structure of this formula, one from the Materials Project in space group Pbam, lies 42 meV per atom below the crystal."]}, "run_times": {"this_property": ["r²SCAN relaxation in a fixed cell, 3 runs (5 atoms, 9×9×9 k-mesh, 1 step): 5 s each on 4 vCPUs (AMD EPYC), summing to 15 s.", "r²SCAN single point with band energies, 3 runs (5 atoms, 128 k-points): from 3 s (bands at 20 k-points) to 4 s (bands at 21 k-points) on 4 vCPUs (AMD EPYC), summing to 10 s.", "Together these used 1.7 vCPU-minutes."]}}